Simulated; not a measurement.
{"formula": "LaY2ScAs4", "space_group": "P2/m", "property": "band gap", "method": {"name": "HSE06, without phonons or spin–orbit coupling", "program": "dft", "known_error": "In our tests HSE06 closed several narrow gaps, of up to 0.3 eV, and an optical one of 0.75 eV. A zero can also be false where the real crystal has a lower symmetry."}, "structure": {"cell": {"a": 7.129, "b": 4.124, "c": 7.14, "beta": 109.41}, "sites": [["La", "1a", 0, 0, 0], ["Y", "1f", 0, 0.5, 0.5], ["Y", "1g", 0.5, 0, 0.5], ["Sc", "1e", 0.5, 0.5, 0], ["As", "2m", 0.2638, 0, 0.7549], ["As", "2n", 0.2641, 0.5, 0.2546]], "relaxed_in": "r²SCAN+rVV10", "starting_structure": "a calculated one from the Alexandria database"}, "values": {"band_gap_eV": 0.0}, "ground_state": {"method": "r²SCAN+rVV10", "program": "dft", "energy_above_hull_meV_per_atom": 62, "band_gap_eV": 0.0, "magnetic_order": "none"}, "notes_on_the_results": {"notes": ["The valence and conduction bands overlap, by at least 0.45 eV."]}, "run_times": {"this_property": ["HSE06 single point with band energies (8 atoms, 80 k-points, bands at 8 k-points): 26 s on 16 vCPUs (AMD EPYC)."]}}